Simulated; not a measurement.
{"series": "Guests put into the same voids of amorphous Ti₃₇Al₂₇C₃₆, in which only the guest changes", "guest": "K", "host": "amorphous Ti₃₇Al₂₇C₃₆", "what": "One extra K atom, put in turn into each cell's roomiest void and the roomiest that lies 4.5 Å or more from that, and the lowest way that was found out of the place in which it comes to rest. That can be the site of a host atom, which it has pushed away. These are single hops, often uphill or with neighbours moving too, and not a path across the film.", "method": "Plane-wave PAW DFT in our DFT code, in neutral cells at the host's own lattice, with a Gaussian smearing of 0.1 eV and no vibrational terms. r²SCAN relaxed the atoms to about 0.025 eV/Å, and ran climbing-image elastic bands to 0.06, at the one k-point (¼, ¼, ¼) and without the program's default test that a top has only one unstable direction. Its energies are single points with a search for lower electronic states, on a shifted 2×2×2 mesh, with a smooth cutoff centred on 510 eV, and are extrapolated to no smearing. PBEsol and RPBE have the same structures, scaled to the host's volume in that functional, with no relaxation or search of their own, so a very low barrier can come out negative. They start from r²SCAN's state, or for a foreign guest from V to Ni afresh, with a moment on it.", "search": "The learned potential PET-MAD-S 1.6 let the guest fall, up to six times, to any lower state that it found within 2 Å or behind a barrier under 0.3 eV. It then pulled it in up to 16 directions until it rested in a well 2 Å or more away, and relaxed up to six of those paths. r²SCAN ran up to four of the lowest. From r²SCAN's start, another learned potential then made bands to up to 32 points around the guest, and r²SCAN ran up to three of the lowest. Where r²SCAN met a lower start, both searches proposed again from there, for up to six rounds in all. r²SCAN's lowest band from the last start that moves the guest 1.8 Å or more is given, with any that ends in a well preferred.", "definitions": "The solution energy is the cell's with the guest, less the host's and that of an atom of the guest's element. Where the host relaxed to a lower state once the guest was taken out, that state is the reference (host_settled_by_eV). The barrier is the path's top over its start, and the top over the element is the sum of those two. Any settling of the glass along the path counts in its top and end. An element's reference is its crystal, relaxed in each functional: body-centred cubic K. A rate is (kT/h) exp(−barrier/kT), with that prefactor assumed, for a guest that is already at the start. It ignores the hop back, and so is no rate of diffusion. Neighbours lie within 0.45 Å of the sum of the two covalent radii. Charges and volumes are Bader's, and are null where the program warned of unstable basins at or beside the guest, and for Be, whose charges proved erratic. Moments are Hirshfeld's, and in a host that is otherwise no magnet a small one on the cell alone may be an artefact. atoms_near lists those within 3.6 Å of the guest, by their x, y and z from it in Å. band is at the one k-point, and gives each image's distance of the guest from its start in Å, and its energy in eV. Of the other bands, an unfinished one was usually stopped as too high, so its top is no saddle, and one to no well ends under 0.05 eV below its top. band's_warnings are the program's own codes. estimated_change_at_a_relaxed_volume_eV comes from the pressures and the bulk modulus, and isn't included in any value.", "lab_check": "This missed its check. It rests on three loose measurements of Cu's activation energy, with a mark of 25% on average. The last probably includes the energy of solution, and our mean top over the element is 58% under it. We found no value that we could use for amorphous Ta–N, Ta–Si–N, Ti–Si–N, W–N or a carbide. In 32 scored cases in metallic glasses the same barrier was on average 53% off, and too low in all. So these single hops' barriers and rates shouldn't be taken for those of long-range diffusion. No solution energy was checked.", "known_errors": "Sites differ, so in nitrides and carbides a case's mean solution energy has a standard error of about 0.24 eV (34% of its typical size), and its mean barrier one of 0.23 eV (18%). In other hosts those are 0.16 eV (26%) and 0.18 eV (16%). A missed path leaves a barrier too high, and a missed site leaves a solution energy too high and usually its barrier too low. A settling of the glass that no run exposed counts as binding, and leaves a solution energy too low. The later rounds of the search lowered the first round's top by over 0.1 eV in 161 of 791 voids. In 5% of hops the motion across the top is chiefly the host's, so the barrier of the guest's own step may differ. In 15 cases, a search twice as hard from another seed moved 90 solution energies by a mean of 0.24 eV (31% of their mean size): 22 down and 14 up by over 0.1 eV, and at worst by 2.0. It moved 88 barriers by a mean of 0.29 eV (22% of their mean size): 22 down and 24 up by over 0.1 eV, and at worst by 2.5. It moved those 15 cases' mean barriers by a mean of 0.16 eV (12% of their mean size). Going from the one k-point to the mesh moved 1309 barriers of voids and vacancies by a mean of 0.05 eV (5% of their mean size), and a 3×3×3 mesh then moved 16 voids' barriers by a mean of 0.02 eV (1% of their mean size). VASP's r²SCAN, on the same structures, differed from 23 barriers by a mean of 0.005 eV (0.5% of their mean size). The test of a top's order left 13 voids' barriers unchanged, 12 of them in metallic glasses. Three more, in trial cells of nitrides, gave no comparison, as the repeat found a lower start. No larger cell was tried.", "the_host": {"cells": "3 periodic cells with no surface, chosen from four or five for a low energy and no strong Bragg peak, though so small a cell can be partly ordered or demixed. Learned potentials quenched them from the melt (NEP89, under 1 GPa, at about 8 and 10 K/ps; PET-MAD-S 1.6 at about 200 K/ps). The learned PET-MAD-S 1.6 annealed each briefly and kept whichever of 550 or more local disturbances, swaps of unlike atoms among them, lowered it, and r²SCAN relaxed it to about zero stress. Such a glass can still settle further, and a deposited film can be more porous, less pure or crystalline.", "atoms_in_a_cell": {"Al": 30, "C": 40, "Ti": 40}, "in_r²SCAN_without_spin": {"density_g_cm3": 3.9, "one_cell's_rough_bulk_modulus_GPa": 140, "states_at_the_Fermi_level_per_eV_and_atom": 0.38}}, "over_the_voids": {"solution_energy_eV": {"count": 6, "mean": {"r²SCAN": 2.91, "PBEsol": 2.75, "RPBE": 3.09}, "r²SCAN's_range": [1.18, 4.71], "r²SCAN's_standard_error": 0.47, "methods'_agreement_beyond_0.05_eV": {"on_each_member's_sign": {"agree": 6, "disagree": 0}, "on_each_pair's_order": {"agree": 15, "disagree": 0}}}, "barrier_eV": {"count": 6, "mean": {"r²SCAN": 1.5, "PBEsol": 1.45, "RPBE": 1.41}, "r²SCAN's_range": [0.9, 2.65], "r²SCAN's_standard_error": 0.27, "methods'_agreement_beyond_0.05_eV": {"on_each_member's_sign": {"agree": 6, "disagree": 0}, "on_each_pair's_order": {"agree": 13, "disagree": 2}}}, "top_over_the_element_eV": {"count": 6, "mean": {"r²SCAN": 4.4, "PBEsol": 4.2, "RPBE": 4.5}, "r²SCAN's_range": [3.83, 5.61], "r²SCAN's_standard_error": 0.25, "methods'_agreement_beyond_0.05_eV": {"on_each_member's_sign": {"agree": 6, "disagree": 0}, "on_each_pair's_order": {"agree": 11, "disagree": 1, "too_close_to_tell": 3}}}}, "voids": [{"cell": 1, "solution_energy_eV": {"r²SCAN": 2.39, "PBEsol": 2.07, "RPBE": 2.59}, "barrier_eV": {"r²SCAN": 1.85, "PBEsol": 1.85, "RPBE": 1.83}, "top_over_the_element_eV": {"r²SCAN": 4.24, "PBEsol": 3.92, "RPBE": 4.42}, "end_over_start_eV": {"r²SCAN": 0.3, "PBEsol": 0.06, "RPBE": 0.35}, "log10_of_the_hop's_rate_per_s": {"100 °C": {"r²SCAN": -12.0, "PBEsol": -12.1, "RPBE": -11.9, "spread": 0.2}, "400 °C": {"r²SCAN": -0.7, "PBEsol": -0.7, "RPBE": -0.6, "spread": 0.1}}, "in_r²SCAN": {"start's_distance_from_the_void_Å": 0.9, "at_the_start": {"neighbours": {"Al": {"count": 5, "shortest_Å": 2.81, "mean_Å": 2.99}, "C": {"count": 3, "shortest_Å": 2.78, "mean_Å": 2.98}, "Ti": {"count": 8, "shortest_Å": 2.69, "mean_Å": 3.41}}, "charge_e": null, "moment_μB": 0.0}, "host_atoms_displaced_over_1_Å_at_the_start": {"Al": 2}, "rise_in_the_cell's_pressure_on_insertion_GPa": 2.39, "estimated_change_at_a_relaxed_volume_eV": {"solution_energy": -0.16, "barrier": 0.02}, "at_the_top": {"neighbours": {"Al": {"count": 6, "shortest_Å": 2.73, "mean_Å": 3.06}, "C": {"count": 3, "shortest_Å": 3.02, "mean_Å": 3.06}, "Ti": {"count": 6, "shortest_Å": 2.83, "mean_Å": 3.38}}, "charge_e": null, "moment_μB": 0.0, "atoms_near": "Al 1.24 -2.33 -0.70; Al -1.19 1.18 -2.16; Ti 1.17 2.34 -1.08; Al -1.35 0.26 2.51; C 1.50 2.38 1.12; C -0.85 2.80 -0.93; Al 1.08 1.10 2.65; C -1.35 -1.70 2.21; Ti -0.69 2.89 1.12; Ti 0.77 -1.91 2.48; Al -3.36 -0.14 -0.64; Ti -1.43 -3.13 0.50; Al -0.71 -2.50 -2.43"}, "moving_most_across_the_top": "Al, 2.7 Å from the guest", "at_the_end": {"neighbours": {"Al": {"count": 7, "shortest_Å": 2.81, "mean_Å": 3.0}, "C": {"count": 3, "shortest_Å": 2.7, "mean_Å": 3.0}, "Ti": {"count": 8, "shortest_Å": 2.47, "mean_Å": 3.64}}, "charge_e": null, "moment_μB": 0.0}, "jump_Å": 2.44, "neighbours_left_behind": 7, "other_atoms_that_moved_over_1_Å": ["Al 3.3", "Al 1.5", "Al 1.1", "Al 1.1", "Al 1.0"], "band": [[0.0, 0.0], [0.3, 0.06], [0.4, 0.4], [0.9, 0.77], [1.4, 1.34], [1.7, 1.76], [2.3, 1.65], [2.5, 0.98], [2.4, 0.47], [2.5, 0.36], [2.4, 0.36]], "band's_warnings": ["neb_end_point"], "other_bands'_tops_eV": ["2.15", "2.83 (unfinished)", "4.08 (unfinished)"], "moved_with_spin": false, "rise_in_the_cell's_pressure_from_start_to_top_GPa": -0.15}}, {"cell": 1, "took_the_site_of_a_host_atom": "Al", "doubts": ["Some of these results are doubtful; see the notes after them."], "solution_energy_eV": {"r²SCAN": 3.24, "PBEsol": 3.33, "RPBE": 3.44}, "barrier_eV": {"r²SCAN": 1.06, "PBEsol": 0.85, "RPBE": 1.0}, "top_over_the_element_eV": {"r²SCAN": 4.3, "PBEsol": 4.18, "RPBE": 4.44}, "end_over_start_eV": {"r²SCAN": -0.53, "PBEsol": -0.54, "RPBE": -0.47}, "log10_of_the_hop's_rate_per_s": {"100 °C": {"r²SCAN": -1.4, "PBEsol": 1.4, "RPBE": -0.6, "spread": 2.8}, "400 °C": {"r²SCAN": 5.2, "PBEsol": 6.8, "RPBE": 5.7, "spread": 1.6}}, "host_settled_by_eV": {"r²SCAN": 0.31}, "in_r²SCAN": {"start's_distance_from_the_void_Å": 3.5, "at_the_start": {"neighbours": {"Al": {"count": 6, "shortest_Å": 2.94, "mean_Å": 3.15}, "C": {"count": 2, "shortest_Å": 2.76, "mean_Å": 2.77}, "Ti": {"count": 9, "shortest_Å": 2.92, "mean_Å": 3.46}}, "charge_e": null, "moment_μB": 0.0, "atoms_near": "C -1.93 0.71 1.84; C 1.71 1.34 1.74; Ti 0.00 0.80 2.81; Ti 2.13 -1.01 1.73; Al -0.18 1.15 -2.70; Al -1.34 -2.52 -0.77; Al 1.81 1.90 -1.52; Ti -2.50 1.56 -0.73; Ti -1.05 -2.09 2.20; Al 2.82 -0.59 -1.47; Al 1.08 -2.71 -1.66; Al -3.21 -0.59 0.83; C 0.63 -1.16 3.12"}, "host_atoms_displaced_over_1_Å_at_the_start": {"Al": 4, "C": 4, "Ti": 3}, "rise_in_the_cell's_pressure_on_insertion_GPa": 2.87, "estimated_change_at_a_relaxed_volume_eV": {"solution_energy": -0.11, "barrier": 0.03}, "at_the_top": {"neighbours": {"Al": {"count": 6, "shortest_Å": 2.62, "mean_Å": 2.98}, "C": {"count": 3, "shortest_Å": 2.62, "mean_Å": 2.9}, "Ti": {"count": 6, "shortest_Å": 2.73, "mean_Å": 3.31}}, "charge_e": null, "moment_μB": 0.0}, "moving_most_across_the_top": "the guest", "at_the_end": {"neighbours": {"Al": {"count": 8, "shortest_Å": 2.69, "mean_Å": 2.99}, "C": {"count": 3, "shortest_Å": 2.67, "mean_Å": 2.88}, "Ti": {"count": 6, "shortest_Å": 3.0, "mean_Å": 3.57}}, "charge_e": null, "moment_μB": 0.0}, "jump_Å": 2.4, "neighbours_left_behind": 7, "other_atoms_that_moved_over_1_Å": ["Al 3.1", "Al 1.8", "Al 1.4", "Al 1.3", "Al 1.2"], "band": [[0.0, 0.0], [0.4, 0.29], [0.8, 0.6], [1.4, 0.96], [1.1, 0.83], [1.0, 0.88], [1.1, 0.65], [1.2, 1.05], [1.8, 0.56], [2.3, -0.3], [2.4, -0.59]], "other_bands'_tops_eV": ["1.36", "1.20 (unfinished)", "1.36 (unfinished)", "1.71 (unfinished)", "1.75 (unfinished)"], "moved_with_spin": false, "rise_in_the_cell's_pressure_from_start_to_top_GPa": -0.22}, "notes_on_the_results": {"doubts": ["The host settled by 0.3 eV around this guest, so its cell is no longer quite the one that other guests met."]}}, {"cell": 2, "solution_energy_eV": {"r²SCAN": 1.18, "PBEsol": 0.95, "RPBE": 1.57}, "barrier_eV": {"r²SCAN": 2.65, "PBEsol": 2.47, "RPBE": 2.46}, "top_over_the_element_eV": {"r²SCAN": 3.83, "PBEsol": 3.42, "RPBE": 4.03}, "end_over_start_eV": {"r²SCAN": 1.79, "PBEsol": 1.48, "RPBE": 1.56}, "log10_of_the_hop's_rate_per_s": {"100 °C": {"r²SCAN": -22.9, "PBEsol": -20.5, "RPBE": -20.3, "spread": 2.6}, "400 °C": {"r²SCAN": -6.7, "PBEsol": -5.4, "RPBE": -5.3, "spread": 1.4}}, "in_r²SCAN": {"start's_distance_from_the_void_Å": 3.5, "at_the_start": {"neighbours": {"Al": {"count": 10, "shortest_Å": 3.0, "mean_Å": 3.24}, "Ti": {"count": 2, "shortest_Å": 3.36, "mean_Å": 3.61}}, "charge_e": null, "moment_μB": 0.0, "atoms_near": "Al -0.22 2.42 1.77; Al 2.33 -1.73 -1.12; Al 1.78 0.37 -2.58; Al -1.91 -2.01 1.56; Al -0.18 3.09 -0.86; Al -0.28 -1.38 -2.97; Al -0.08 -1.00 3.15; Al -1.81 -2.55 -1.19; Ti -2.65 0.36 -2.03; Al 3.06 0.19 1.42; Al 2.09 -2.23 1.47; C -1.58 2.27 -2.23"}, "host_atoms_displaced_over_1_Å_at_the_start": {"Al": 5, "C": 1}, "rise_in_the_cell's_pressure_on_insertion_GPa": 2.02, "estimated_change_at_a_relaxed_volume_eV": {"solution_energy": -0.14, "barrier": -0.09}, "at_the_top": {"neighbours": {"Al": {"count": 7, "shortest_Å": 2.86, "mean_Å": 3.15}, "C": {"count": 1, "shortest_Å": 2.84, "mean_Å": 2.84}, "Ti": {"count": 4, "shortest_Å": 3.2, "mean_Å": 3.42}}, "charge_e": null, "moment_μB": 0.0}, "moving_most_across_the_top": "Al, 5.2 Å from the guest", "at_the_end": {"neighbours": {"Al": {"count": 9, "shortest_Å": 3.03, "mean_Å": 3.16}, "Ti": {"count": 5, "shortest_Å": 3.0, "mean_Å": 3.72}}, "charge_e": null, "moment_μB": 0.0}, "jump_Å": 2.4, "neighbours_left_behind": 7, "other_atoms_that_moved_over_1_Å": ["Al 3.8", "Al 2.9", "Al 2.5", "Al 2.2", "Al 1.0"], "band": [[0.0, 0.0], [0.1, 0.69], [0.1, 1.68], [0.7, 2.22], [1.6, 2.72], [2.2, 1.97], [2.3, 2.13], [2.5, 1.79], [2.5, 2.21], [2.7, 2.25], [2.4, 1.89]], "band's_warnings": ["neb_end_point"], "other_bands'_tops_eV": ["3.30"], "moved_with_spin": false, "rise_in_the_cell's_pressure_from_start_to_top_GPa": 0.62}}, {"cell": 2, "took_the_site_of_a_host_atom": "Al", "doubts": ["Some of these results are doubtful; see the notes after them."], "solution_energy_eV": {"r²SCAN": 3.11, "PBEsol": 3.12, "RPBE": 3.32}, "barrier_eV": {"PBEsol": 1.03, "RPBE": 0.9}, "top_over_the_element_eV": {"PBEsol": 4.15, "RPBE": 4.23}, "end_over_start_eV": {"PBEsol": -0.68, "RPBE": -0.43}, "log10_of_the_hop's_rate_per_s": {"100 °C": {"r²SCAN": -0.9, "PBEsol": -1.1, "RPBE": 0.7, "spread": 1.8}, "400 °C": {"r²SCAN": 5.5, "PBEsol": 5.4, "RPBE": 6.4, "spread": 1.0}}, "in_r²SCAN": {"start's_distance_from_the_void_Å": 1.5, "at_the_start": {"neighbours": {"Al": {"count": 8, "shortest_Å": 2.78, "mean_Å": 3.18}, "C": {"count": 2, "shortest_Å": 2.64, "mean_Å": 2.87}, "Ti": {"count": 7, "shortest_Å": 2.65, "mean_Å": 3.39}}, "charge_e": null, "moment_μB": 0.0, "atoms_near": "C -1.67 1.93 0.69; Ti -2.51 -0.30 0.80; Al 0.35 0.44 -2.73; Ti 0.03 -2.36 1.81; Al 2.43 -0.51 1.74; Al 2.57 -0.64 -1.51; C 0.16 -3.09 -0.15; Al 1.91 2.09 -1.39; Al 0.30 0.09 3.14; Al -0.07 3.19 0.29; C -1.40 1.41 -2.63; Ti -2.10 -0.83 -2.58; C -2.12 -2.17 1.65; Ti 0.46 -2.36 -2.48; Al -1.47 1.84 2.64; Al 1.64 2.11 2.34; Ti -2.29 2.52 -1.12; C -3.25 -1.23 -0.90"}, "host_atoms_displaced_over_1_Å_at_the_start": {"Al": 2, "C": 2}, "rise_in_the_cell's_pressure_on_insertion_GPa": 2.59, "estimated_change_at_a_relaxed_volume_eV": {"solution_energy": -0.22, "barrier": -0.23}, "at_the_top": {"neighbours": {"Al": {"count": 8, "shortest_Å": 2.84, "mean_Å": 3.2}, "C": {"count": 2, "shortest_Å": 2.61, "mean_Å": 2.9}, "Ti": {"count": 6, "shortest_Å": 2.87, "mean_Å": 3.5}}, "charge_e": null, "moment_μB": 0.0, "atoms_near": "C -2.01 1.51 0.73; Al 0.18 0.12 -2.83; Ti -2.67 -0.74 0.74; Al 1.86 1.68 -1.65; Al 2.32 -1.03 1.77; Al 0.21 -0.37 3.12; Al 2.53 -1.00 -1.62; C -1.60 1.00 -2.58; Ti 0.02 -2.75 1.76; Al 1.57 1.69 2.45; Al -1.68 1.24 2.68; C 0.13 -3.44 -0.21; C -1.99 -2.41 1.63; Ti -2.62 2.14 -1.15; Al -1.22 3.27 0.82"}, "moving_most_across_the_top": "C, 5.2 Å from the guest", "at_the_end": {"neighbours": {"Al": {"count": 8, "shortest_Å": 2.84, "mean_Å": 3.24}, "C": {"count": 3, "shortest_Å": 2.67, "mean_Å": 2.92}, "Ti": {"count": 3, "shortest_Å": 3.08, "mean_Å": 3.3}}, "charge_e": null, "moment_μB": 0.0}, "jump_Å": 2.31, "neighbours_left_behind": 9, "other_atoms_that_moved_over_1_Å": ["Al 2.7", "Al 2.5", "Al 1.6", "Al 1.2", "Ti 1.2"], "band": [[0.0, 0.0], [0.1, 0.11], [0.2, 0.56], [0.4, 0.87], [0.5, 1.04], [0.6, 0.99], [1.1, 0.89], [1.8, 0.5], [2.1, 0.22], [2.4, -0.09], [2.3, -0.55]], "other_bands'_tops_eV": ["1.33 (unfinished)", "1.81 (unfinished)"], "moved_with_spin": false, "rise_in_the_cell's_pressure_from_start_to_top_GPa": 1.15}, "notes_on_the_results": {"doubts": ["The motion across the top is chiefly that of other atoms, so the barrier of the hopping atom's own step may differ."]}}, {"cell": 3, "doubts": ["Some of these results are doubtful; see the notes after them."], "solution_energy_eV": {"r²SCAN": 2.81, "PBEsol": 2.76, "RPBE": 2.96}, "barrier_eV": {"r²SCAN": 1.51, "PBEsol": 1.55, "RPBE": 1.54}, "top_over_the_element_eV": {"r²SCAN": 4.31, "PBEsol": 4.31, "RPBE": 4.5}, "end_over_start_eV": {"r²SCAN": 1.53, "PBEsol": 1.5, "RPBE": 1.64}, "log10_of_the_hop's_rate_per_s": {"100 °C": {"r²SCAN": -7.4, "PBEsol": -8.0, "RPBE": -7.9, "spread": 0.6}, "400 °C": {"r²SCAN": 1.9, "PBEsol": 1.5, "RPBE": 1.6, "spread": 0.4}}, "host_settled_by_eV": {"r²SCAN": 0.24}, "in_r²SCAN": {"start's_distance_from_the_void_Å": 1.7, "at_the_start": {"neighbours": {"Al": {"count": 6, "shortest_Å": 2.68, "mean_Å": 2.95}, "C": {"count": 5, "shortest_Å": 2.61, "mean_Å": 2.86}, "Ti": {"count": 7, "shortest_Å": 3.02, "mean_Å": 3.49}}, "charge_e": null, "moment_μB": 0.0, "atoms_near": "C 1.53 0.48 -2.07; Al -1.88 1.47 -1.22; C 0.07 1.96 1.88; C -2.70 0.53 0.41; Al 2.65 -0.65 -0.75; Al 0.95 -2.36 1.37; Al -2.22 -1.13 1.55; Ti 0.25 -1.01 -2.83; C -1.75 -1.24 -2.14; C 1.78 -2.53 -0.47; Al 2.73 1.08 1.21; Al -0.11 -0.34 3.16; C 0.74 -2.82 -1.48; Ti -1.86 1.60 2.17; C 1.33 2.54 1.78; Ti 0.14 2.38 -2.48; Ti -1.30 -3.04 -1.22"}, "host_atoms_displaced_over_1_Å_at_the_start": {"Al": 1}, "rise_in_the_cell's_pressure_on_insertion_GPa": 2.85, "estimated_change_at_a_relaxed_volume_eV": {"solution_energy": -0.16, "barrier": 0.03}, "at_the_top": {"neighbours": {"Al": {"count": 1, "shortest_Å": 2.74, "mean_Å": 2.74}, "C": {"count": 7, "shortest_Å": 2.58, "mean_Å": 2.98}, "Ti": {"count": 10, "shortest_Å": 2.44, "mean_Å": 3.27}}, "charge_e": null, "moment_μB": 0.0, "atoms_near": "Ti 1.50 0.75 -1.77; C -1.52 -1.45 1.50; Al 0.11 -2.59 0.89; Ti -2.58 0.75 1.01; C 2.44 -1.12 -1.10; C -0.37 0.58 -2.88; Ti 0.88 2.22 1.76; C 1.23 0.30 2.73; C -0.59 -2.86 -1.07; C 2.20 2.21 -0.28; Ti -0.67 -0.13 3.07; C -1.13 1.78 2.38; Ti -1.36 -1.38 -2.56; Ti -0.16 3.19 -0.88; C -3.39 0.30 -0.92; Ti -2.38 -2.62 -0.12; Ti -2.16 1.73 -2.29; Ti 1.39 -2.76 -1.84"}, "moving_most_across_the_top": "the guest", "at_the_end": {"neighbours": {"Al": {"count": 1, "shortest_Å": 2.83, "mean_Å": 2.83}, "C": {"count": 5, "shortest_Å": 2.58, "mean_Å": 2.81}, "Ti": {"count": 10, "shortest_Å": 2.55, "mean_Å": 3.16}}, "charge_e": null, "moment_μB": 0.0}, "jump_Å": 3.01, "neighbours_left_behind": 12, "other_atoms_that_moved_over_1_Å": ["Al 2.3"], "band": [[0.0, 0.0], [0.2, 0.11], [0.3, 0.15], [0.6, 0.22], [0.7, 0.74], [0.9, 0.88], [1.3, 1.14], [1.6, 1.43], [2.3, 1.48], [2.6, 1.45], [3.0, 1.43]], "other_bands'_tops_eV": ["1.67", "1.91 (unfinished)", "2.51 (unfinished)", "2.70 (unfinished)"], "moved_with_spin": false, "rise_in_the_cell's_pressure_from_start_to_top_GPa": -0.24}, "notes_on_the_results": {"doubts": ["The end lies under 0.05 eV below the top, on the band or in the single points, so the guest may fall straight back."]}}, {"cell": 3, "took_the_site_of_a_host_atom": "Al", "solution_energy_eV": {"r²SCAN": 4.71, "PBEsol": 4.3, "RPBE": 4.67}, "barrier_eV": {"r²SCAN": 0.9, "PBEsol": 0.92, "RPBE": 0.75}, "top_over_the_element_eV": {"r²SCAN": 5.61, "PBEsol": 5.22, "RPBE": 5.42}, "end_over_start_eV": {"r²SCAN": -1.26, "PBEsol": -1.11, "RPBE": -1.12}, "log10_of_the_hop's_rate_per_s": {"100 °C": {"r²SCAN": 0.7, "PBEsol": 0.4, "RPBE": 2.8, "spread": 2.4}, "400 °C": {"r²SCAN": 6.4, "PBEsol": 6.2, "RPBE": 7.5, "spread": 1.3}}, "in_r²SCAN": {"start's_distance_from_the_void_Å": 3.0, "at_the_start": {"neighbours": {"Al": {"count": 8, "shortest_Å": 2.9, "mean_Å": 3.17}, "C": {"count": 2, "shortest_Å": 2.83, "mean_Å": 2.96}, "Ti": {"count": 5, "shortest_Å": 2.69, "mean_Å": 2.92}}, "charge_e": null, "moment_μB": 0.0, "atoms_near": "Ti -1.96 -0.51 -1.77; C -0.48 -0.14 2.78; Al 0.48 -2.80 -0.58; Ti -0.29 1.93 2.15; Ti 1.78 -0.47 2.31; Ti 1.15 -0.86 -2.66; Al -2.42 1.81 -0.13; Ti -2.35 -0.31 1.90; C -0.66 -2.11 -2.16; Al 2.34 1.84 0.85; Al 2.77 -1.44 -0.33; Al 0.07 1.77 -2.66; Al -0.17 3.23 -0.29; Al -0.46 -2.26 2.46; Al 2.74 1.16 -1.64; C -3.03 -1.73 -0.49"}, "host_atoms_displaced_over_1_Å_at_the_start": {"Al": 2}, "rise_in_the_cell's_pressure_on_insertion_GPa": 2.52, "estimated_change_at_a_relaxed_volume_eV": {"solution_energy": -0.19, "barrier": -0.16}, "at_the_top": {"neighbours": {"Al": {"count": 9, "shortest_Å": 2.81, "mean_Å": 3.1}, "C": {"count": 1, "shortest_Å": 3.14, "mean_Å": 3.14}, "Ti": {"count": 6, "shortest_Å": 2.91, "mean_Å": 3.55}}, "charge_e": null, "moment_μB": 0.0, "atoms_near": "Al 0.59 -0.44 -2.71; Al -0.34 2.69 0.90; Al -2.81 -0.27 0.56; Ti 0.10 0.13 2.91; Al 0.26 -2.95 0.70; Al 2.58 -0.12 1.65; C -2.00 -0.09 2.41; Al 2.34 1.68 -1.37; Ti -1.78 -2.53 -0.95; Al 3.08 -0.79 -0.82; Al -2.59 2.08 -0.55; Al -0.31 3.02 -1.57"}, "moving_most_across_the_top": "Al, 5.2 Å from the guest", "at_the_end": {"neighbours": {"Al": {"count": 9, "shortest_Å": 2.77, "mean_Å": 3.1}, "C": {"count": 1, "shortest_Å": 3.17, "mean_Å": 3.17}, "Ti": {"count": 5, "shortest_Å": 3.12, "mean_Å": 3.57}}, "charge_e": null, "moment_μB": 0.0}, "jump_Å": 3.26, "neighbours_left_behind": 8, "other_atoms_that_moved_over_1_Å": ["Al 3.1", "Al 3.0", "Al 2.8"], "band": [[0.0, 0.0], [0.1, 0.05], [0.5, 0.34], [1.0, 0.53], [1.4, 0.64], [1.8, 0.74], [2.1, 0.99], [2.3, 0.24], [2.6, -0.64], [3.0, -1.14], [3.3, -1.21]], "other_bands'_tops_eV": ["1.30"], "moved_with_spin": false, "rise_in_the_cell's_pressure_from_start_to_top_GPa": 0.91}}], "run_times": ["a search for paths on the learned potential PET-MAD-S 1.6 (111 atoms): 5,016 s on 16 vCPUs (AMD EPYC).", "r²SCAN relaxations and elastic bands in our DFT code, for a guest in a void, 11 runs (111 atoms): 32 to 111 s each on one H100.", "searches for saddles and their ends with a learned potential, and not DFT, 6 runs (111 atoms): 9 to 43 s each on one shared H100.", "searches for lower electronic states, and single points in r²SCAN, PBEsol and RPBE, in our DFT code, 8 runs (110 to 111 atoms): 28 to 105 s each on one H100.", "a search for paths on the learned potential PET-MAD-S 1.6 (111 atoms): 1,746 s on 4 vCPUs (Intel Xeon).", "r²SCAN relaxation of an element's crystal in our DFT code (1 atoms): 8 s on 8 vCPUs (AMD EPYC).", "PBEsol relaxation of an element's crystal in our DFT code (1 atoms): 7 s on 8 vCPUs (AMD EPYC).", "RPBE relaxation of an element's crystal in our DFT code (1 atoms): 8 s on 8 vCPUs (AMD EPYC).", "searches for lower electronic states, and single points in r²SCAN, PBEsol and RPBE, in our DFT code, 3 runs (110 atoms): 23 to 27 s each on one H200."]}